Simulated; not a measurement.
{"formula": "Sm2Ti2O5S2", "space_group": "I4/mmm", "property": "relaxed structure and ground state", "method": {"name": "revPBE+D3", "program": "our DFT code", "in_general": "The crystal is relaxed with density functional theory in our DFT code, a plane-wave PAW code, using revPBE+D3, with spin. That is revPBE, a GGA functional, with the D3(BJ) correction for dispersion forces. DFT starts from a learned potential's guess (PET-MAD or PET-OMat) where that lies near the starting structure, and from the starting structure too where the guess goes far. A few collinear magnetic orders are tried wherever a moment survives, and the relaxation keeps the starting symmetry unless such an order lowers it. All this is at 0 K, for perfectly ordered crystals, without zero-point energy, spin–orbit coupling or a Hubbard U.", "caveats": ["Sm's empty 4f level may really lie below the conduction band, and narrow the gap.", "Holding 4f in the core can leave false steps in formation energy against La and Lu, which keep it in the valence. We haven't measured them in revPBE+D3. A frozen 4f shell overstates the lanthanides' contraction. In our r²SCAN tests against measured cells, insulators' volumes were typically 2% too large with Pr or Nd and 1 to 2% too small with Dy to Tm, against 0.5% too large with Y, La or Lu.", "Our PAW files hold the 4f electrons of Sm in the core, as those of a trivalent ion, so its 4f moments and levels are left out unless a method treats that shell by name."]}, "notes": ["Sm is calculated as trivalent, with its 4f electrons held in the core, so their moment and levels are left out. Its PAW file is pslibrary's, regenerated by Quantum ESPRESSO 7.5's atomic code with an added f projector that was set by agreement with VASP."], "structure": {"cell": {"a": 3.808, "c": 22.988}, "sites": [["Sm", "4e", 0, 0, 0.3328], ["Ti", "4e", 0, 0, 0.0783], ["O", "2a", 0, 0, 0], ["O", "8g", 0, 0.5, 0.0981], ["S", "4e", 0, 0, 0.2054]], "relaxed_in": "revPBE+D3", "starting_structure": "a measured one from the Crystallography Open Database", "before_relaxation": {"space_group": "I4/mmm", "cell": {"a": 3.819, "c": 22.964}, "sites": [["Sm", "4e", 0, 0, 0.3338], ["Ti", "4e", 0, 0, 0.0781], ["O", "2a", 0, 0, 0], ["O", "8g", 0, 0.5, 0.0975], ["S", "4e", 0, 0, 0.2037]]}}, "values": {"volume_Å3_per_atom": 15.15, "density_g_per_cm3": 5.39, "formation_energy_eV_per_atom": -2.87, "band_gap_eV": 0.89, "least_direct_gap_eV": 0.89, "magnetic_order_without_4f_moments": "none"}, "measured": ["Measured at an unlisted temperature: a = 3.819 Å and c = 22.964 Å (C. R. Acad. Sci. Paris, T. 1, Serie II 2, 93, 1999; COD 1009075). The relaxed volume is 0.5% smaller. In the measured cell, the relaxed fractional coordinates put every atom within 0.04 Å of its measured place."], "notes_on_the_results": {"notes": ["Relaxed Sm₂Ti₂O₅S₂: space group I4/mmm, 11 atoms in the primitive cell, 15.15 Å³ per atom, 5.39 g/cm³", "Neighbours: Sm has 4 O at 2.48 Å and 5 S (4 at 2.83 and 1 at 2.93 Å). Ti has 5 O (1 at 1.80 and 4 at 1.96 Å) and 1 S at 2.92 Å [TiO₅S octahedron, uneven bonds, angles 77 to 103°]. O1 has 2 Ti at 1.80 Å (180° apart). O2 has 2 Ti at 1.96 Å (153° apart) and 2 Sm at 2.48 Å. S has 5 Sm (4 at 2.83 and 1 at 2.93 Å) and 1 Ti at 2.92 Å. The shortest Sm–Ti distance is 3.38 Å, Ti–Ti 3.60 Å and Sm–Sm 3.81 Å.", "Formation energy: −2.870 eV per atom, from rhombohedral Sm (space group R-3m), ω-Ti (space group P6/mmm; revPBE+D3 puts this form 19 meV per atom lower than hcp Ti), O₂ molecules and orthorhombic S₈ (space group Fddd).", "Holding 4f in the core can leave false steps in formation energy against La and Lu, which keep it in the valence. We haven't measured them in revPBE+D3. A frozen 4f shell overstates the lanthanides' contraction. In our r²SCAN tests against measured cells, insulators' volumes were typically 2% too large with Pr or Nd and 1 to 2% too small with Dy to Tm, against 0.5% too large with Y, La or Lu. Sm's empty 4f level may really lie below the conduction band, and narrow the gap.", "Magnetism: no moments survive from a start with parallel spins. Sm's 4f moment is left out, since its 4f electrons are held in the core.", "Band gap (revPBE+D3): 0.89 eV, direct, at Γ."]}, "run_times": {"this_calculation": ["Our DFT code, revPBE+D3 single point, 3 runs (11 atoms): from 10 s (49 k-points, spin-polarised) to 13 s (392 k-points) on 4 vCPUs (Intel Xeon), summing to 33 s.", "Our DFT code, revPBE+D3 relaxation (11 atoms, 128 k-points, 6 steps): 32 s on 4 vCPUs (Intel Xeon).", "Our DFT code, revPBE+D3 single point with band energies, 2 runs (11 atoms, 128 k-points): 5 s (bands at 3 k-points) and 14 s (bands at 91 k-points) on 4 vCPUs (Intel Xeon).", "s-dftd3, D3 dispersion energies at several volumes (11 atoms): 1 s on 4 vCPUs (AMD EPYC).", "Together these used 5.7 vCPU-minutes."]}}